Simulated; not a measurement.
{"formula": "Y2NiAu3Al4", "space_group": "P-4m2", "property": "Bader charges", "method": {"name": "r²SCAN, with Bader's analysis of the density", "program": "our DFT code", "known_error": "In our tests on over 100 crystals, our DFT code's and VASP's mean charges of an element differed by 0.01 e in the median, and by about 0.3 e at most, in perchlorates, where our DFT code's match a calculation with all the electrons."}, "notes": ["Sites are numbered by element in the order of the structure's list, and are given only where an element's atoms differ by 0.05 e or more.", "A Bader charge is not an oxidation state: in a salt it's usually smaller, and in an alloy it also counts how the atoms share the space.", "Our own script averages the atoms' charges, and gives any maximum of the density on a bond between two like atoms of a non-metal or metalloid to those atoms.", "Electrons between the atoms, as in an electride, count as an atom's unless the density has a maximum there.", "The values leave out spin–orbit coupling."], "structure": {"cell": {"a": 4.222, "c": 10.488}, "sites": [["Y", "2g", 0, 0.5, 0.2415], ["Ni", "1a", 0, 0, 0], ["Au", "1b", 0.5, 0.5, 0], ["Au", "2g", 0, 0.5, 0.6401], ["Al", "1c", 0.5, 0.5, 0.5], ["Al", "1d", 0, 0, 0.5], ["Al", "2g", 0, 0.5, 0.8774]], "relaxed_in": "r²SCAN", "starting_structure": "a calculated one from the Alexandria database"}, "values": {"mean_charges_e": {"Y": 1.78, "Ni": -1.26, "Au": -2.94, "Al": 1.63}, "charges_of_unlike_sites_e": {"Au1": -2.41, "Au2": -3.21, "Al1": 1.7, "Al2": 1.7, "Al3": 1.57}, "mean_basin_volumes_Å3": {"Y": 16.1, "Ni": 20.3, "Au": 33.5, "Al": 8.5}}, "ground_state": {"method": "r²SCAN", "program": "our DFT code", "energy_above_hull_meV_per_atom": 60, "magnetic_order": "none"}, "run_times": {"this_property": ["Our DFT code, r²SCAN single point with Bader charges (10 atoms, 486 k-points): 54 s on 4 vCPUs (AMD EPYC)."]}}